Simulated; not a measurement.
{"formula": "PbTi4(PO4)6", "space_group": "R-3", "property": "Seebeck coefficient against doping and temperature", "of": {"carriers": "holes"}, "method": {"name": "Boltzmann equation at a constant relaxation time, on HSE06's bands with spin–orbit coupling", "program": "The DFT code and BoltzTraP2 26.3.1", "known_error": "In our only tests with gaps over 1 eV in r²SCAN, on three oxides and TiCoSb, whose gaps reach 2.2 eV, it fell short of all 14 measured coefficients, typically by a third. Our tests had bands that were fitted to HSE06's levels at fewer k-points."}, "notes": ["Each mass is that of one parabolic band with as many holes and the same conductivity or Seebeck coefficient.", "The values without an axis are for grains of all orientations side by side.", "While one sign of carrier conducts, the coefficient depends on how the relaxation time changes with energy, and not on its length. The second set of values has scattering in proportion to the density of states, which in doped crystals missed measurements by more, nearly always falling short, and sometimes had the wrong sign.", "The highest power factor is sought among the dopings of 10¹⁷ to 10²¹ per cm³ that give the coefficient the carriers' own sign, and leave the Fermi level within 0.5 eV of the gap.", "Doping only moves the Fermi level in the static crystal's bands, which is crude at 10²¹ per cm³. Phonon drag and polarons are left out, and whether the crystal can be so doped or so heated isn't calculated.", "The remaining notes are on the crystal's structure and ground state.", "In a wide-gap oxide of Ti, V, Nb, Ta, Mo or W, the gap in r²SCAN is typically 0 to 15% below the measured edge of absorption, by our tests."], "values": {"net_doping_per_cm3": [1e+18, 1e+19, 1e+20, 1e+21], "seebeck_coefficient_microvolt_per_K": {"300 K": [598, 401, 212, null], "600 K": [726, 528, 332, null], "900 K": [791, 593, 395, 204]}, "seebeck_coefficient_with_scattering_by_density_of_states_microvolt_per_K": {"300 K": [537, 339, 148, -17], "600 K": [658, 459, 262, null], "900 K": [722, 524, 326, 131]}, "seebeck_coefficient_by_axis_microvolt_per_K": {"a": {"300 K": [602, 405, 217, null], "600 K": [null, null, null, null], "900 K": [null, null, null, null]}, "c": {"300 K": [593, 395, 205, null], "600 K": [717, 519, 323, 142], "900 K": [781, 582, 385, null]}}, "conductivity_over_relaxation_time_1e18_per_ohm_m_s": {"300 K": [0.0084, 0.083, 0.75, null], "600 K": [null, null, null, null], "900 K": [null, null, null, null]}, "conductivity_over_relaxation_time_by_axis_1e18_per_ohm_m_s": {"a": {"300 K": [0.0069, 0.069, 0.62, null], "600 K": [null, null, null, null], "900 K": [null, null, null, null]}, "c": {"300 K": [0.011, 0.11, 1.0, 4.4], "600 K": [0.0036, 0.036, 0.35, 2.4], "900 K": [0.0019, 0.019, 0.18, null]}}, "fermi_level_below_the_valence_band_top_eV": {"300 K": [-0.12, -0.06, 0.0, 0.08], "600 K": [-0.34, -0.22, -0.1, 0.03], "900 K": [-0.58, -0.4, -0.22, -0.03]}, "conductivity_mass_in_electron_masses": {"300 K": [3.3, 3.4, 3.8, null], "600 K": [null, null, null, null], "900 K": [null, null, null, null]}, "seebeck_mass_in_electron_masses": {"300 K": [2.2, 2.3, 2.3, null], "600 K": [null, null, null, null], "900 K": [null, null, null, null]}, "highest_power_factor_over_relaxation_time_1e10_W_per_m_K2_s": {"300 K": null, "600 K": null, "900 K": null}, "doping_at_that_power_factor_per_cm3": {"300 K": null, "600 K": null, "900 K": null}, "seebeck_coefficient_at_that_power_factor_microvolt_per_K": {"300 K": null, "600 K": null, "900 K": null}, "gap_of_these_bands_eV": 4.53}, "structure": {"cell": {"a": 8.339, "c": 22.755}, "sites": [["Pb", "3a", 0, 0, 0], ["Ti", "6c", 0, 0, 0.1497], ["Ti", "6c", 0, 0, 0.3544], ["P", "18f", 0.0025, 0.2848, 0.7482], ["O", "18f", 0.0114, 0.1878, 0.0916], ["O", "18f", 0.0171, 0.8205, 0.1945], ["O", "18f", 0.0693, 0.217, 0.3999], ["O", "18f", 0.0755, 0.2174, 0.6979]], "relaxed_in": "r²SCAN", "starting_structure": "a calculated one from the Materials Project"}, "ground_state": {"method": "r²SCAN", "program": "dft", "energy_above_hull_meV_per_atom": 0, "magnetic_order": "none"}, "notes_on_the_results": {"notes": ["HSE06's levels were calculated at every k-point. A rough fit to them, from r²SCAN's bands, served only to choose the first of those k-points.", "The bands have a gap of 4.53 eV, against a gap of 3.34 eV in r²SCAN with spin–orbit coupling.", "Within 0.3 eV of their top, the valence bands have maxima at the zone-boundary point k = (0, 0, 1.5) (one valley), at Γ (one valley, 0.12 eV lower), at Γ (one valley, 0.14 eV lower) and at the zone-boundary point k = (0.5, 0, 0.5) (one valley, 0.28 eV lower). Here k is in the reciprocal axes of the conventional cell. Valleys with a barrier of under 15 meV between them count as one. Where two bands cross, the interpolation can make the crossing look like a valley.", "The sums count the calculated bands' states within 1.2 eV of the band edges, with BoltzTraP2's limit on the Fermi function's argument (fd._FD_XMAX) set to 60. For the second set, our script finds the mean squared velocity at each energy in bins of 0.005 meV, on up to eight randomly shifted k-meshes.", "BoltzTraP2 interpolated the bands from 34 k-points that symmetry leaves distinct, and misses further points near the edges by about 4 meV. As a check, the sums were repeated with those further points in the interpolation, with other random shifts. That changes the given tables of Seebeck coefficients and conductivities by 9% or less, with a coefficient's size taken as at least 86 μV/K and at most 500. Any that it changes by over 10%, or doesn't give, is null, as is an axis's coefficient wherever its conductivity is. So is any mass or power factor that rests on one, or itself changes by over 10%, or whose best doping isn't settled."]}, "run_times": {"this_property": ["r²SCAN+SOC single point with band energies, 4 runs (35 atoms, 25 k-points): from 9 s (bands at 4 k-points) to 61 s (bands at 42 k-points) on 16 vCPUs, summing to 2.5 min.", "Gaussian-process model of a hybrid's correction to the bands, 3 runs: 1 to 2 s each on 4 vCPUs, summing to 5 s.", "HSE06+SOC single point with band energies, 3 runs (35 atoms, 2×2×2 k-mesh, light settings): from 84 s (bands at 4 k-points) to 4.2 min (bands at 9 k-points) on 32 vCPUs, summing to 9.3 min.", "HSE06+SOC single point with band energies, 3 runs (35 atoms, 2×2×2 k-mesh, light settings): from 4.4 min (bands at 13 k-points) to 16 min (bands at 30 k-points) on 32 vCPUs (Intel Xeon), summing to 28 min.", "BoltzTraP2, band interpolation and Boltzmann transport, 2 runs (35 atoms, 27 bands): 19 s (70 irreducible k-points) and 21 s (34 irreducible k-points) on 4 vCPUs (Intel Xeon).", "BoltzTraP2, band interpolation and search for valleys (35 atoms, 27 bands, 34 irreducible k-points): 2 s on 4 vCPUs (Intel Xeon).", "Together these used 21 vCPU-hours."]}}